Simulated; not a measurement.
{"formula": "NiRhIr2", "space_group": "C2/m", "property": "electric field gradients and quadrupole couplings", "method": {"name": "r²SCAN", "program": "our DFT code", "known_error": "These runs use our DFT code's usual PAW data, as the ground state did."}, "notes": ["The gradients are for atoms at rest. Vzz is the tensor's principal value of largest size. A coupling is the size of eQVzz/h, for the isotope's tabulated quadrupole moment Q (Stone, IAEA, INDC(NDS)-0833, 2021).", "Spin–orbit coupling is left out, which can move the gradients at and beside Ir. In our tests it moved some heavy elements' by next to nothing, and Bi's in Bi₂Se₃ by over half.", "The gradients are those of the magnetic state, whose order, uneven filling of the orbitals or slight distortion can give a site a gradient or an asymmetry that the structure's symmetry forbids. Where it makes a site's atoms differ, the largest is given. An NQR line leaves out the hyperfine field of that order, which would split it.", "The remaining notes are on the crystal's structure and ground state.", "r²SCAN can give a metal moments that are too large, or that the real one lacks, and can choose the wrong order."], "caution": "Some of these results are doubtful; see the notes after them.", "values": {"sites": {"Ni": {"Vzz_1e21_V_per_m2": 0.8, "asymmetry": 0.49, "isotope": "61Ni", "quadrupole_coupling_size_MHz": 3.13, "highest_NQR_line_MHz": 1.62}, "Rh": {"Vzz_1e21_V_per_m2": 2.94, "asymmetry": 0.99}, "Ir": {"Vzz_1e21_V_per_m2": 5.53, "asymmetry": 0.0, "Vzz_axis": "at 35° to its shortest bond (to Ni)", "isotope": "191Ir", "quadrupole_coupling_size_MHz": 109, "highest_NQR_line_MHz": 54.5}}}, "structure": {"cell": {"a": 8.768, "b": 2.685, "c": 4.611, "beta": 100.33}, "sites": [["Ni", "2a", 0, 0, 0], ["Rh", "2d", 0, 0.5, 0.5], ["Ir", "4i", 0.2511, 0, 0.7546]], "relaxed_in": "r²SCAN", "starting_structure": "a calculated one from the Alexandria database"}, "ground_state": {"method": "r²SCAN", "program": "our DFT code", "energy_above_hull_meV_per_atom": 27, "magnetic_order": "ferromagnetic"}, "notes_on_the_results": {"notes": ["By Löwdin's projections in our DFT code, Ir's d orbitals hold 7.89 electrons, and dxy + dx²−y² − (dxz + dyz)/2 − dz² is −0.11, with z along the axis of Vzz. These counts move charge from anions to cations, so they compare only between sites with like neighbours, and to about 0.03 electron. A positive imbalance makes Vzz more positive, but uneven p orbitals, which aren't counted, often outweigh it.", "The gradient at Ir is less sure than the known error says.", "The gradient at Ni is less sure than the known error says. In our repeats of gradients over 0.3 × 10²¹ V/m² that passed our other checks, our DFT code's and VASP's sizes differed by over a quarter at 17 of 48 sites of Ni, against 4% of the sites of most other elements.", "At Ni and Rh, a coarser mesh of k-points may change the gradient by up to a quarter, or by 0.04 × 10²¹ V/m² where it is small.", "Where the asymmetry is near 1, Vzz's sign and axis say little."]}, "run_times": {"this_property": ["Our DFT code, r²SCAN single point with electric field gradients (4 atoms, 19,000 k-points, spin-polarised): 8.2 min on 16 vCPUs (Intel Xeon).", "Our DFT code, r²SCAN single point with electric field gradients on a coarser k-mesh as a check (4 atoms, 8,232 k-points, spin-polarised): 1.9 min on 16 vCPUs (Intel Xeon).", "Our DFT code, r²SCAN single point (4 atoms, 4,320 k-points, spin-polarised): 1.8 min on 16 vCPUs (Intel Xeon).", "Together these used 3.2 vCPU-hours."]}}